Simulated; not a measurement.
{"material": "amorphous SiO₂/largely crystalline HfO₂ with an oxide layer of 75% Sr and 25% Zr", "family": "dipole layers between amorphous silica and largely crystalline hafnia", "design": {"dopant": "Sr", "codopant": "Zr", "share": 25}, "added_cations_1e14_per_cm2": {"Sr": 5.44, "Zr": 1.81}, "method": "Learned potentials made this structure. NEP89 quenched the two films, and PET-MAD relaxed them, and then, with every mass set to 25 u, melted the middle of the stack at 5000 K, held it at 3200 K for 4.5 ps, cooled it to 1400 K in 9 ps and then to 100 K, and relaxed it. r²SCAN at 500 eV (PAW, Γ point, dipole correction) then relaxed it for up to 12 steps, towards 0.12 eV/Å. Atoms tagged 0 stayed where the potentials put them, and those tagged 2 moved as one body. The undoped stacks' and crystalline oxides' values were calculated beforehand in the DFT code, with the same PAW files. A threshold shift is the vacuum step of a blank, which is the same stack with a layer of HfO₂, less this stack's.", "check_against_measurements": "This method missed its check: for six elements, differences between mean shifts were 0.32 V off, where 0.25 was allowed and predicting no change gives 0.44. That supports a large change's direction, and not its size. The other quantities are unchecked. Measured with Sr alone, in other stacks: the most negative of five caps of unknown dose (Kirsch et al., Applied Physics Letters, 2008), whose shifts were 0.25 to 0.6 V in size (Sivasubramani et al., VLSI Symposium 2007). No measured shift was compared for Zr.", "limits": "There is no silicon channel, gate metal or fixed charge, and the layer was put at the interface by hand. The potentials have no explicit long-range electrostatics. PET-MAD's energies favour large dipoles more than r²SCAN's do, so it probably exaggerates differences between layers. The slab's free faces can set its gap. The melt's height is fixed by an assumed volume for each oxide, which the added thickness mostly repeats.", "note": "This is one small glass. Its step scatters from glass to glass by 0.6 to 1.2 V, depending on the layer, so only the mean of many is a prediction. A state's shares are as the DFT code divides it among the atoms, and another division would give other shares.", "zero_of_the_shifts": "The blank only adds HfO₂ to HfO₂, which should shift nothing, yet its vacuum step lies 0.26 ± 0.05 V from that of the stack with no layer, for an unknown cause. So the zero of these shifts is unsure by about that much, and those from the blank were mostly more negative than the measured ones.", "threshold_shift_of_all_cells_V": {"mean": -1.057, "standard_error": 0.075, "cells": 128, "mean_from_the_stack_with_no_layer": -0.793}, "r2SCAN": {"vacuum_step_hafnia_less_silica_eV": -1.06, "slab_gap_eV": 3.466, "highest_filled_state_shares": {"Si": 0.04, "O": 0.94, "Hf": 0.0, "Sr": 0.02, "Zr": 0.01}, "lowest_empty_state_shares": {"Si": 0.0, "O": 0.4, "Hf": 0.6, "Sr": 0.0, "Zr": 0.0}, "threshold_shift_V": -1.082, "largest_force_left_eV_per_angstrom": 0.064, "dopants": {"Sr": {"effective_coordination_number": 5.09, "oxygen_bond_angstrom": 2.529, "share_of_its_oxygens_on_Si": 0.72, "share_of_its_oxygens_on_Hf": 0.44}, "Zr": {"effective_coordination_number": 4.75, "oxygen_bond_angstrom": 2.068, "share_of_its_oxygens_on_Si": 0.64, "share_of_its_oxygens_on_Hf": 0.45}}, "Si_O_Si_bridges": 39, "oxygens_on_one_Si": 19, "O_O_bonds": 0}, "structure_from_the_learned_potentials": {"cell_angstrom": [10.5, 10.5, 29.0], "elements": "Si Si O O O Si O Si Si O O Si O O Si O O O O O O Si O O Si Si Si Si O O O Si O O O O Si O Si O O O O O Si O O O Si O O Si O Si O O Si O O O Si O Si O O O O O Si O Si O Hf O Hf O O O O O O O O O Hf Hf Hf Hf O O O O O O O Hf Hf Hf O O O O O Hf Hf O O O O Hf O Hf O O O Hf O Hf Hf O Hf O O Hf O O O O Hf Hf Hf O Hf O O O O O Hf O Hf O O O Sr Zr Sr Sr O Sr O O O O Sr O Sr O O O O Zr", "tags": "110100111011100001001011010000100110001000000011011111000101111100111011111111111121212121222112112221222221222212122122121212212121112121111222111111111111111111", "positions_angstrom": [[5.856, 6.204, 16.917], [5.803, 7.559, 9.545], [6.332, 1.3, 5.229], [8.546, 4.949, 13.667], [5.314, 8.679, 8.436], [4.929, 1.329, 6.083], [4.6, 1.892, 11.543], [8.01, 4.157, 10.6], [5.902, 7.439, 13.987], [9.841, 3.925, 6.956], [8.6, 9.752, 11.642], [7.554, 9.525, 10.487], [1.401, 3.813, 11.49], [1.359, 10.039, 5.476], [8.41, 9.022, 7.423], [3.289, 8.158, 5.656], [5.456, 6.79, 6.452], [6.66, 3.442, 11.227], [3.045, 9.826, 7.669], [9.927, 9.384, 6.994], [4.604, 6.734, 10.114], [8.284, 3.799, 7.418], [4.611, 4.043, 12.984], [5.088, 4.787, 16.705], [10.483, 0.13, 6.121], [0.475, 8.089, 12.394], [7.74, 1.018, 6.003], [6.879, 6.454, 7.147], [4.402, 2.863, 6.163], [0.426, 1.409, 6.991], [4.106, 4.383, 10.637], [3.821, 6.833, 6.435], [3.861, 0.31, 5.392], [7.911, 5.672, 11.165], [8.029, 8.362, 18.224], [8.003, 7.577, 6.818], [0.567, 2.962, 7.382], [3.082, 6.84, 7.913], [0.297, 4.022, 10.273], [7.867, 2.301, 6.99], [8.279, 9.181, 9.015], [9.19, 0.723, 5.25], [6.716, 6.516, 8.766], [3.444, 5.372, 5.808], [4.472, 10.071, 8.442], [1.948, 3.514, 6.808], [0.86, 1.91, 15.212], [3.964, 0.083, 9.866], [2.856, 9.693, 6.038], [1.899, 7.508, 13.047], [6.448, 0.24, 10.594], [3.598, 5.618, 9.442], [6.606, 8.244, 10.743], [1.425, 0.438, 15.395], [8.104, 3.951, 9.01], [0.556, 2.949, 9.0], [3.469, 4.04, 6.758], [10.232, 9.065, 13.493], [7.447, 10.14, 6.785], [2.898, 8.242, 15.755], [5.058, 3.454, 11.534], [9.403, 3.484, 11.111], [8.436, 6.164, 12.63], [9.933, 6.81, 12.423], [3.98, 4.497, 8.263], [5.157, 0.792, 7.616], [10.415, 5.404, 9.611], [8.292, 0.264, 14.163], [4.92, 0.35, 11.177], [7.414, 4.981, 6.722], [9.338, 10.369, 12.988], [0.817, 8.838, 11.031], [6.032, 3.639, 18.184], [1.976, 4.887, 14.052], [6.009, 9.103, 18.367], [6.687, 2.407, 16.019], [5.449, 8.933, 14.281], [6.182, 9.896, 16.621], [9.667, 2.697, 20.136], [0.002, 4.79, 16.508], [6.168, 2.516, 20.069], [9.589, 0.147, 19.895], [2.661, 9.521, 23.762], [5.468, 4.973, 19.537], [2.658, 2.837, 22.237], [9.894, 9.442, 18.299], [6.158, 8.086, 22.242], [8.039, 6.817, 19.521], [4.409, 6.682, 21.756], [6.162, 7.705, 20.054], [9.66, 9.517, 23.767], [7.908, 9.204, 21.95], [2.658, 1.46, 23.709], [9.719, 5.533, 19.305], [8.639, 0.491, 17.613], [4.411, 0.171, 23.334], [1.024, 6.713, 19.574], [9.805, 3.95, 18.07], [2.659, 6.711, 23.712], [0.909, 9.204, 21.947], [0.912, 6.683, 21.756], [4.488, 6.839, 13.352], [0.909, 3.954, 21.944], [6.159, 2.837, 22.237], [7.91, 0.17, 23.335], [2.657, 4.269, 23.763], [7.907, 6.684, 21.756], [4.938, 7.264, 17.785], [4.408, 1.433, 21.753], [7.909, 5.42, 23.336], [0.911, 1.432, 21.751], [9.659, 2.836, 22.236], [7.982, 3.046, 18.235], [6.16, 4.265, 23.766], [0.532, 9.834, 16.309], [4.409, 5.421, 23.338], [7.91, 1.432, 21.752], [3.465, 8.78, 13.864], [0.91, 5.42, 23.335], [9.66, 6.707, 23.71], [8.037, 1.422, 19.582], [4.409, 3.955, 21.949], [7.202, 5.798, 17.79], [9.659, 8.086, 22.241], [2.663, 7.848, 20.134], [4.412, 9.207, 21.946], [9.659, 1.456, 23.705], [2.714, 2.125, 20.128], [2.66, 8.087, 22.24], [2.495, 9.335, 17.412], [0.91, 0.171, 23.333], [2.53, 5.495, 19.081], [4.22, 6.438, 19.663], [9.716, 7.954, 20.06], [6.158, 9.515, 23.771], [4.514, 2.378, 18.031], [9.66, 4.267, 23.764], [4.089, 9.898, 18.648], [4.499, 1.226, 19.613], [1.277, 10.236, 18.821], [0.846, 1.463, 19.692], [6.16, 1.455, 23.704], [7.91, 3.955, 21.947], [6.156, 6.706, 23.712], [10.45, 3.368, 13.534], [7.483, 0.665, 15.944], [0.837, 6.768, 15.378], [6.436, 4.184, 14.519], [2.11, 10.325, 14.02], [1.801, 0.64, 11.522], [6.248, 6.67, 15.425], [4.155, 9.938, 12.237], [7.283, 7.202, 13.175], [6.413, 0.114, 19.569], [0.894, 7.396, 9.056], [0.811, 2.686, 18.133], [2.494, 3.262, 16.515], [0.858, 7.827, 17.904], [2.721, 0.554, 16.444], [10.256, 1.083, 12.555], [2.336, 6.008, 10.393], [2.889, 5.328, 12.422]]}, "structure_after_r2SCAN": {"cell_angstrom": [10.5, 10.5, 29.0], "elements": "Si Si O O O Si O Si Si O O Si O O Si O O O O O O Si O O Si Si Si Si O O O Si O O O O Si O Si O O O O O Si O O O Si O O Si O Si O O Si O O O Si O Si O O O O O Si O Si O Hf O Hf O O O O O O O O O Hf Hf Hf Hf O O O O O O O Hf Hf Hf O O O O O Hf Hf O O O O Hf O Hf O O O Hf O Hf Hf O Hf O O Hf O O O O Hf Hf Hf O Hf O O O O O Hf O Hf O O O Sr Zr Sr Sr O Sr O O O O Sr O Sr O O O O Zr", "tags": "110100111011100001001011010000100110001000000011011111000101111100111011111111111121212121222112112221222221222212122122121212212121112121111222111111111111111111", "positions_angstrom": [[6.254, 6.053, 16.746], [5.83, 7.587, 9.551], [6.332, 1.3, 5.229], [8.803, 5.012, 13.594], [5.314, 8.679, 8.436], [4.929, 1.329, 6.083], [4.689, 1.944, 11.41], [8.12, 4.179, 10.597], [6.157, 7.401, 13.869], [9.841, 3.925, 6.956], [8.723, 9.76, 11.575], [7.614, 9.54, 10.482], [1.511, 3.778, 11.452], [1.359, 10.039, 5.476], [8.41, 9.022, 7.423], [3.289, 8.158, 5.656], [5.456, 6.79, 6.452], [6.783, 3.493, 11.314], [3.045, 9.826, 7.669], [9.927, 9.384, 6.994], [4.59, 6.811, 10.098], [8.284, 3.799, 7.418], [4.688, 3.993, 12.976], [5.47, 4.646, 16.538], [10.483, 0.13, 6.121], [0.697, 8.113, 12.32], [7.74, 1.018, 6.003], [6.879, 6.454, 7.147], [4.402, 2.863, 6.163], [0.426, 1.409, 6.991], [4.263, 4.469, 10.617], [3.821, 6.833, 6.435], [3.861, 0.31, 5.392], [8.042, 5.707, 11.12], [8.519, 8.188, 18.033], [8.003, 7.577, 6.818], [0.567, 2.962, 7.382], [3.082, 6.84, 7.913], [0.372, 4.01, 10.277], [7.867, 2.301, 6.99], [8.279, 9.181, 9.015], [9.19, 0.723, 5.25], [6.716, 6.516, 8.766], [3.444, 5.372, 5.808], [4.472, 10.071, 8.442], [1.948, 3.514, 6.808], [1.178, 1.795, 15.133], [4.025, 0.076, 9.879], [2.856, 9.693, 6.038], [2.099, 7.474, 12.965], [6.57, 0.302, 10.537], [3.628, 5.67, 9.392], [6.626, 8.288, 10.75], [1.725, 0.313, 15.308], [8.104, 3.951, 9.01], [0.556, 2.949, 9.0], [3.469, 4.04, 6.758], [10.409, 9.071, 13.402], [7.447, 10.14, 6.785], [3.213, 8.11, 15.613], [5.161, 3.491, 11.507], [9.486, 3.476, 11.117], [8.669, 6.211, 12.542], [10.154, 6.842, 12.255], [3.98, 4.497, 8.263], [5.157, 0.792, 7.616], [10.448, 5.384, 9.618], [8.5, 0.302, 14.048], [5.054, 0.4, 11.124], [7.414, 4.981, 6.722], [9.53, 10.372, 12.875], [1.045, 8.894, 10.979], [6.5, 3.441, 17.939], [2.174, 4.864, 13.989], [6.504, 8.942, 18.217], [7.06, 2.411, 15.952], [5.676, 8.87, 14.232], [6.613, 9.803, 16.493], [10.172, 2.528, 19.959], [0.315, 4.599, 16.273], [6.659, 2.35, 19.872], [10.084, -0.008, 19.726], [3.177, 9.319, 23.583], [5.938, 4.794, 19.309], [3.175, 2.635, 22.058], [10.353, 9.304, 18.129], [6.674, 7.884, 22.063], [8.534, 6.64, 19.321], [4.925, 6.48, 21.577], [6.67, 7.52, 19.876], [10.176, 9.315, 23.588], [8.425, 9.002, 21.771], [3.174, 1.259, 23.53], [10.216, 5.374, 19.092], [9.063, 0.36, 17.483], [4.927, -0.031, 23.155], [1.515, 6.558, 19.405], [10.28, 3.77, 17.89], [3.176, 6.509, 23.533], [1.425, 9.002, 21.768], [1.428, 6.481, 21.576], [4.754, 6.804, 13.195], [1.425, 3.752, 21.765], [6.675, 2.636, 22.058], [8.426, -0.032, 23.156], [3.173, 4.067, 23.584], [8.424, 6.482, 21.577], [5.369, 7.13, 17.63], [4.924, 1.231, 21.574], [8.426, 5.219, 23.156], [1.428, 1.23, 21.572], [10.176, 2.634, 22.057], [8.467, 2.892, 18.08], [6.677, 4.063, 23.587], [0.842, 9.71, 16.207], [4.925, 5.219, 23.158], [8.427, 1.23, 21.573], [3.722, 8.714, 13.744], [1.426, 5.218, 23.155], [10.176, 6.506, 23.53], [8.526, 1.262, 19.419], [4.926, 3.753, 21.77], [7.637, 5.668, 17.562], [10.176, 7.884, 22.062], [3.159, 7.679, 19.954], [4.929, 9.005, 21.766], [10.176, 1.254, 23.526], [3.224, 1.965, 19.961], [3.177, 7.885, 22.06], [2.971, 9.182, 17.296], [1.426, -0.031, 23.154], [3.0, 5.336, 18.885], [4.706, 6.249, 19.485], [10.203, 7.774, 19.893], [6.675, 9.313, 23.592], [4.982, 2.177, 17.841], [10.176, 4.065, 23.585], [4.58, 9.738, 18.486], [5.001, 1.06, 19.442], [1.756, 10.083, 18.663], [1.356, 1.319, 19.51], [6.677, 1.253, 23.525], [8.426, 3.753, 21.768], [6.673, 6.504, 23.533], [10.664, 3.351, 13.571], [7.85, 0.639, 15.872], [1.086, 6.694, 15.313], [6.705, 4.076, 14.299], [2.324, 10.216, 13.9], [1.986, 0.722, 11.489], [6.542, 6.544, 15.238], [4.399, 9.998, 12.241], [7.565, 7.293, 13.076], [6.905, -0.063, 19.424], [0.898, 7.388, 9.07], [1.34, 2.573, 17.971], [2.961, 3.137, 16.292], [1.335, 7.678, 17.743], [3.078, 0.394, 16.292], [10.432, 1.098, 12.458], [2.364, 5.974, 10.358], [3.036, 5.347, 12.354]]}, "run_times": ["melt and quench of 2 cells with the learned potential PET-MAD, 64 runs (162 atoms): 3,407 to 6,170 s each on 4 vCPUs (AMD EPYC).", "r²SCAN relaxation, 128 runs (162 atoms): 111 to 1,262 s each on 16 vCPUs (AMD EPYC, Intel Xeon).", "HSE06 single point, 4 runs (162 atoms): 439 to 702 s each on 16 vCPUs (AMD EPYC)."]}